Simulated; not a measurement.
{"formula": "Ti2AlC", "space_group": "P6_3/mmc", "property": "relaxed structure and ground state", "method": {"name": "PBE+D3", "program": "dft", "in_general": "The crystal is relaxed with density functional theory in a plane-wave PAW code, using PBE+D3, with spin. That is PBE, a GGA functional, with the D3(BJ) correction for dispersion forces. DFT starts from a learned potential's guess (PET-MAD or PET-OMat) where that lies near the starting structure, and from the starting structure too where the guess goes far. A few collinear magnetic orders are tried wherever a moment survives, and the relaxation keeps the starting symmetry unless such an order lowers it. All this is at 0 K, for perfectly ordered crystals, without zero-point energy, spin–orbit coupling or a Hubbard U."}, "structure": {"cell": {"a": 3.03, "c": 13.564}, "sites": [["Ti", "4f", "1/3", "2/3", 0.5844], ["Al", "2c", "1/3", "2/3", 0.25], ["C", "2a", 0, 0, 0]], "relaxed_in": "PBE+D3", "starting_structure": "a calculated one from the Materials Project", "before_relaxation": {"space_group": "P6_3/mmc", "cell": {"a": 3.057, "c": 13.686}, "sites": [["Ti", "4f", "1/3", "2/3", 0.584], ["Al", "2c", "1/3", "2/3", 0.25], ["C", "2a", 0, 0, 0]]}}, "values": {"volume_Å3_per_atom": 13.48, "density_g_per_cm3": 4.15, "formation_energy_eV_per_atom": -0.719, "band_gap_eV": 0.0, "magnetic_order": "none"}, "notes_on_the_results": {"notes": ["Relaxed Ti₂AlC: space group P6_3/mmc, 8 atoms in the primitive cell, 13.48 Å³ per atom, 4.15 g/cm³", "Neighbours: Ti has 3 C at 2.09 Å, 3 Al at 2.85 Å and 9 Ti (3 at 2.88 and 6 at 3.03 Å). Al has 6 Ti at 2.85 Å and 6 Al at 3.03 Å [anticuboctahedron]. C has 6 Ti at 2.09 Å [CTi₆ octahedron].", "Formation energy: −0.719 eV per atom, from ω-Ti (space group P6/mmm; PBE+D3 puts this form 15 meV per atom lower than hcp Ti), fcc Al (space group Fm-3m) and graphite (space group P6_3/mmc).", "Magnetism: no moments. No lower state came from starting with parallel spins.", "Band gap (PBE+D3): none, so it is a metal. The density of states at the Fermi level, averaged over about 0.1 eV, is 0.33 per eV per atom."]}, "run_times": {"this_calculation": ["PBE+D3 single point, 5 runs (8 atoms): from 2 s (432 k-points, light settings) to 12 s (432 k-points, spin-polarised, light settings) on 4 vCPUs, summing to 30 s.", "PBE+D3 relaxation (8 atoms, 432 k-points, 6 steps): 23 s on 4 vCPUs (Intel Xeon).", "PBE+D3 single point with band energies (8 atoms, 507 k-points, bands at 174 k-points): 11 s on 4 vCPUs (Intel Xeon).", "s-dftd3, D3 dispersion energies at several volumes (8 atoms): 1 s on 4 vCPUs (AMD EPYC).", "Together these used 4.3 vCPU-minutes."]}}